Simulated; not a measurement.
{"material": "amorphous Si₆₉Mg₃₁ oxynitride with 50% N", "family": "silicate glasses and oxynitrides", "design": {"base": "Si", "second": "Mg", "second_percent": 31, "third": null, "third_percent": 0, "fourth": null, "fourth_percent": 0, "nitrogen": 50}, "nominal_atomic_percent": {"Mg": 13.18, "N": 28.74, "O": 28.74, "Si": 29.34}, "method": "One cell of this glass, which learned potentials quenched from the melt and DFT then relaxed. One cell's values scatter about the glass's. Springs kept the hot anions from pairing. So fast a quench leaves more disorder than a real glass has, and the composition may really crystallise or unmix. VASP then calculated the cells in r²SCAN+rVV10 at one k-point, without spin. A cell counts as relaxed if no force is over 0.15 eV/Å. A learned potential proposes how the ions follow a strain or a field, and directions in which it slides are pinned. That can leave one cell's modulus a fifth too high. The moduli are Voigt's averages, an upper bound. Neighbours are counted within 1.32 times the cation's usual distance to its three nearest anions, and their means are over the cations. The mean bond length averages each kind of bond's median. The formation energy is from the elements' crystals and molecules, whose runs had their own cutoff and k-meshes, with no correction. The electrons' responses are plain r²SCAN's. The spectrum is of independent electrons on a finer mesh, with the empty bands raised by HSE06's shift. Tauc's line is fitted where α is 30,000 to 200,000 per cm, and no gap is given where it ends well below the cells' lowest transitions. The index is at 633 nm, from ε∞ in a finite field, with that spectrum's dispersion.", "check_against_measurements": {"summary": "Against measurements on dense films and bulk glasses of oxides and oxynitrides, this method's mean error, and its root-mean-square error in a change, were: density 1% low and 5% (45 cases); Young's modulus 18% low and 21% (29 cases); index 1% high and 3% (34 cases); dielectric constant κ 3% low and 37% (76 cases); Tauc gap 13% low and 23% (31 cases, and 1 with no value). Over amorphous materials of all sorts, they were 1% high and 2% for 50 bond lengths, and 1% high and 13% for 53 coordination numbers. No formation energy or thermal conductivity was compared.", "properties": {"density": {"bar": "met", "least_change_taken_as_resolved": "12%"}, "Young's modulus": {"bar": "missed, with an error in a change of 21% (23% among films), against a bar of 11% and 64% for predicting no change", "least_change_taken_as_resolved": "26%"}, "refractive index": {"bar": "missed, with an error in a change of 4.1% among films, against a bar of 3.5% and 19% for predicting no change", "least_change_taken_as_resolved": "7%"}, "dielectric constant κ": {"bar": "missed, with an error in a change of 37% (45% among films), against a bar of 15% and 90% for predicting no change", "least_change_taken_as_resolved": "45%"}, "Tauc gap": {"bar": "missed, with an error in a change of 23%, against a bar of 9% and 39% for predicting no change", "least_change_taken_as_resolved": "26%"}, "mean bond length": {"bar": "missed, with an error in a change of 2.7% among films, against a bar of 2% and 22% for predicting no change", "least_change_taken_as_resolved": "4%"}, "mean coordination number": {"bar": "missed, with an error in a change of 13% (15% among films), against a bar of 10% and 69% for predicting no change", "least_change_taken_as_resolved": "17%"}}}, "atoms_in_the_cell": {"Mg": 14, "N": 30, "O": 29, "Si": 30}, "density_g_per_cm3": 2.804, "youngs_modulus_gpa": 149.373, "mean_coordination": 4.205, "mean_bond_length_angstrom": 1.837, "formation_energy_ev_per_atom": -1.986, "static_dielectric_constant": 7.863, "refractive_index": 1.787, "tauc_gap_ev": 5.185, "bulk_modulus_gpa": 97.946, "shear_modulus_gpa": 59.949, "electronic_dielectric_constant": 3.124, "hse06_gap_between_levels_at_gamma_ev": 4.4, "failures": [], "structure_from_the_learned_potential": {"cubic_cell_side_angstrom": 10.721, "positions_angstrom": {"Mg": [[0.248, 3.387, 5.456], [4.096, 7.551, 4.319], [4.01, 4.375, 0.077], [2.132, 3.721, 8.282], [2.986, 10.341, 4.607], [8.667, 1.631, 2.987], [5.328, 1.885, 4.367], [5.123, 7.108, 6.963], [10.618, 5.599, 9.156], [5.146, 8.8, 9.58], [3.16, 2.495, 2.424], [0.653, 8.624, 2.648], [0.962, 0.477, 7.08], [2.515, 0.077, 9.844]], "N": [[0.452, 3.532, 9.678], [6.698, 7.959, 8.127], [2.407, 0.56, 2.689], [6.552, 3.951, 3.81], [5.17, 2.068, 2.138], [3.91, 8.732, 6.067], [8.63, 5.82, 8.542], [0.938, 1.004, 0.305], [5.863, 6.554, 4.982], [4.292, 10.208, 8.125], [4.35, 9.487, 3.197], [3.127, 6.168, 0.116], [3.758, 7.565, 8.505], [1.499, 9.413, 8.164], [0.68, 2.799, 1.961], [8.479, 6.124, 3.769], [10.371, 0.358, 3.044], [9.421, 3.383, 3.851], [4.09, 10.623, 0.448], [10.154, 9.64, 10.159], [3.967, 4.635, 8.806], [2.357, 8.669, 1.386], [4.339, 0.774, 5.871], [7.672, 4.652, 5.892], [5.237, 7.6, 1.488], [7.072, 8.746, 3.68], [4.842, 4.223, 6.215], [9.811, 7.777, 1.699], [6.772, 9.88, 6.266], [0.983, 4.744, 3.948]], "O": [[10.078, 1.208, 8.826], [10.616, 7.451, 9.626], [10.017, 5.095, 1.749], [1.667, 5.713, 8.433], [9.106, 10.126, 5.072], [9.362, 9.013, 7.706], [2.421, 1.445, 8.119], [6.382, 1.443, 10.524], [8.126, 7.901, 10.308], [2.782, 2.989, 0.45], [10.591, 1.501, 5.752], [6.184, 6.249, 10.015], [9.477, 3.56, 7.491], [6.428, 10.252, 1.565], [8.45, 3.038, 9.758], [7.652, 6.076, 1.372], [5.52, 4.703, 1.311], [6.671, 4.082, 8.182], [4.902, 2.239, 8.144], [2.078, 3.555, 6.338], [8.933, 1.067, 0.579], [7.612, 2.959, 1.575], [1.296, 7.581, 4.116], [8.229, 7.679, 5.868], [7.134, 0.862, 4.055], [3.135, 6.406, 2.801], [1.15, 10.19, 5.286], [3.02, 5.797, 5.172], [3.64, 3.256, 4.132]], "Si": [[9.045, 6.358, 2.169], [3.283, 10.004, 1.886], [3.93, 1.118, 7.532], [5.444, 0.759, 1.005], [7.492, 6.88, 9.191], [3.31, 7.25, 1.359], [7.777, 2.142, 0.164], [5.104, 3.84, 7.884], [7.518, 10.146, 4.691], [7.836, 8.686, 7.078], [10.687, 8.853, 8.695], [9.629, 8.179, 0.115], [5.821, 9.009, 2.486], [1.892, 6.126, 3.958], [9.833, 2.839, 8.916], [1.186, 2.778, 0.306], [10.517, 0.194, 4.749], [10.658, 4.065, 2.855], [0.883, 1.05, 2.149], [5.05, 10.006, 6.465], [3.078, 6.142, 9.141], [8.242, 4.479, 4.284], [6.066, 4.877, 5.234], [10.166, 0.524, 10.36], [8.088, 4.599, 7.532], [6.148, 3.449, 2.232], [3.268, 4.162, 5.418], [6.141, 6.251, 0.917], [7.399, 7.262, 4.537], [3.086, 8.858, 7.654]]}}, "structure_relaxed_by_dft": {"cubic_cell_side_angstrom": 10.698, "positions_angstrom": {"Mg": [[0.223, 3.388, 5.462], [4.095, 7.533, 4.315], [4.015, 4.353, 0.055], [2.123, 3.719, 8.249], [2.981, 10.322, 4.593], [8.646, 1.611, 2.968], [5.323, 1.88, 4.351], [5.102, 7.106, 6.956], [10.593, 5.586, 9.139], [5.131, 8.816, 9.557], [3.156, 2.492, 2.402], [0.652, 8.615, 2.657], [0.932, 0.488, 7.082], [2.521, 0.076, 9.81]], "N": [[0.456, 3.526, 9.658], [6.67, 7.962, 8.125], [2.415, 0.558, 2.684], [6.539, 3.935, 3.793], [5.163, 2.053, 2.12], [3.898, 8.711, 6.054], [8.607, 5.819, 8.518], [0.949, 0.998, 0.301], [5.847, 6.535, 4.986], [4.264, 10.199, 8.103], [4.351, 9.47, 3.196], [3.097, 6.13, 0.125], [3.745, 7.562, 8.507], [1.488, 9.404, 8.155], [0.713, 2.806, 1.956], [8.467, 6.104, 3.767], [10.352, 0.358, 3.036], [9.407, 3.359, 3.826], [4.095, 10.573, 0.437], [10.119, 9.622, 10.143], [3.954, 4.637, 8.768], [2.346, 8.643, 1.395], [4.327, 0.788, 5.855], [7.655, 4.62, 5.874], [5.221, 7.574, 1.5], [7.065, 8.717, 3.676], [4.825, 4.172, 6.189], [9.78, 7.775, 1.715], [6.757, 9.867, 6.254], [0.976, 4.745, 3.958]], "O": [[10.074, 1.202, 8.796], [10.588, 7.431, 9.618], [10.01, 5.091, 1.738], [1.654, 5.709, 8.4], [9.092, 10.091, 5.061], [9.341, 9.012, 7.693], [2.4, 1.454, 8.103], [6.378, 1.43, 10.484], [8.095, 7.882, 10.3], [2.807, 2.953, 0.416], [10.549, 1.503, 5.744], [6.16, 6.222, 9.992], [9.48, 3.567, 7.464], [6.43, 10.223, 1.558], [8.432, 3.024, 9.711], [7.638, 6.045, 1.369], [5.494, 4.695, 1.31], [6.659, 4.073, 8.157], [4.893, 2.231, 8.145], [2.065, 3.528, 6.311], [8.928, 1.078, 0.584], [7.594, 2.969, 1.558], [1.292, 7.583, 4.134], [8.206, 7.651, 5.878], [7.116, 0.857, 4.041], [3.125, 6.393, 2.813], [1.157, 10.182, 5.288], [3.013, 5.791, 5.184], [3.636, 3.267, 4.092]], "Si": [[9.028, 6.347, 2.169], [3.28, 9.973, 1.883], [3.911, 1.129, 7.513], [5.441, 0.747, 0.993], [7.463, 6.87, 9.174], [3.293, 7.221, 1.359], [7.765, 2.141, 0.155], [5.091, 3.828, 7.862], [7.504, 10.117, 4.681], [7.811, 8.678, 7.074], [10.661, 8.833, 8.685], [9.598, 8.167, 0.129], [5.817, 8.981, 2.482], [1.883, 6.123, 3.97], [9.824, 2.835, 8.886], [1.204, 2.769, 0.297], [10.496, 0.195, 4.74], [10.647, 4.059, 2.848], [0.892, 1.05, 2.148], [5.032, 9.993, 6.443], [3.06, 6.135, 9.123], [8.227, 4.451, 4.265], [6.046, 4.853, 5.222], [10.157, 0.524, 10.338], [8.075, 4.596, 7.509], [6.128, 3.441, 2.221], [3.252, 4.147, 5.394], [6.126, 6.237, 0.919], [7.388, 7.233, 4.54], [3.07, 8.842, 7.639]]}}, "run_times": ["melt and quench on the learned potential PET-MAD-S 1.6 (with VASP's single points, to correct its pressure), 6 runs (99 to 103 atoms): 4,529 to 5,302 s each on 4 vCPUs (AMD EPYC).", "r²SCAN+rVV10 relaxation in VASP, 6 runs (99 to 103 atoms): 238 to 382 s each on 16 vCPUs (AMD EPYC, Intel Xeon).", "r²SCAN response to a field in VASP, 4 runs (99 to 103 atoms): 469 to 828 s each on 16 vCPUs (AMD EPYC, Intel Xeon).", "r²SCAN+rVV10 force constants in VASP, 4 runs (99 to 103 atoms): 369 to 522 s each on 16 vCPUs (AMD EPYC, Intel Xeon).", "r²SCAN+rVV10 elastic constants in VASP, 6 runs (99 to 103 atoms): 440 to 801 s each on 16 vCPUs (AMD EPYC, Intel Xeon).", "HSE06 levels in VASP, 4 runs (99 to 103 atoms): 97 to 119 s each on 16 vCPUs (AMD EPYC, Intel Xeon).", "r²SCAN optical spectrum in VASP, 4 runs (99 to 103 atoms): 478 to 696 s each on 16 vCPUs (AMD EPYC)."]}